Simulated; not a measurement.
{"material": "amorphous SiO₂/largely crystalline HfO₂ with an oxide layer of 50% Ga and 50% In", "family": "dipole layers between amorphous silica and largely crystalline hafnia", "design": {"dopant": "Ga", "codopant": "In", "share": 50}, "added_cations_1e14_per_cm2": {"Ga": 3.63, "In": 3.63}, "method": "Learned potentials made this structure. NEP89 quenched the two films, and PET-MAD relaxed them, and then, with every mass set to 25 u, melted the middle of the stack at 5000 K, held it at 3200 K for 4.5 ps, cooled it to 1400 K in 9 ps and then to 100 K, and relaxed it. r²SCAN at 500 eV (PAW, Γ point, dipole correction) then relaxed it for up to 12 steps, towards 0.12 eV/Å. Atoms tagged 0 stayed where the potentials put them, and those tagged 2 moved as one body. The undoped stacks' and crystalline oxides' values were calculated beforehand in the DFT code, with the same PAW files. A threshold shift is the vacuum step of a blank, which is the same stack with a layer of HfO₂, less this stack's.", "check_against_measurements": "This method missed its check: for six elements, differences between mean shifts were 0.32 V off, where 0.25 was allowed and predicting no change gives 0.44. That supports a large change's direction, and not its size. The other quantities are unchecked. No measured shift was compared for Ga. No measured shift was compared for In.", "limits": "There is no silicon channel, gate metal or fixed charge, and the layer was put at the interface by hand. The potentials have no explicit long-range electrostatics. PET-MAD's energies favour large dipoles more than r²SCAN's do, so it probably exaggerates differences between layers. The slab's free faces can set its gap. The melt's height is fixed by an assumed volume for each oxide, which the added thickness mostly repeats.", "note": "This is one small glass. Its step scatters from glass to glass by 0.6 to 1.2 V, depending on the layer, so only the mean of many is a prediction. A state's shares are as the DFT code divides it among the atoms, and another division would give other shares.", "zero_of_the_shifts": "The blank only adds HfO₂ to HfO₂, which should shift nothing, yet its vacuum step lies 0.26 ± 0.05 V from that of the stack with no layer, for an unknown cause. So the zero of these shifts is unsure by about that much, and those from the blank were mostly more negative than the measured ones. This layer's mean shift is negative from the blank and positive from the stack with no layer, so the calculation doesn't show which way it moves a threshold.", "threshold_shift_of_all_cells_V": {"mean": -0.091, "standard_error": 0.069, "cells": 128, "mean_from_the_stack_with_no_layer": 0.173}, "r2SCAN": {"vacuum_step_hafnia_less_silica_eV": -2.642, "slab_gap_eV": 3.142, "highest_filled_state_shares": {"O": 0.94, "Si": 0.03, "Hf": 0.01, "In": 0.01, "Ga": 0.0}, "lowest_empty_state_shares": {"O": 0.52, "Si": 0.01, "Hf": 0.15, "In": 0.27, "Ga": 0.05}, "threshold_shift_V": 1.122, "largest_force_left_eV_per_angstrom": 0.09, "dopants": {"Ga": {"effective_coordination_number": 4.27, "oxygen_bond_angstrom": 1.885, "share_of_its_oxygens_on_Si": 0.2, "share_of_its_oxygens_on_Hf": 0.8}, "In": {"effective_coordination_number": 4.33, "oxygen_bond_angstrom": 2.083, "share_of_its_oxygens_on_Si": 0.39, "share_of_its_oxygens_on_Hf": 0.67}}, "Si_O_Si_bridges": 42, "oxygens_on_one_Si": 12, "O_O_bonds": 0}, "structure_from_the_learned_potentials": {"cell_angstrom": [10.5, 10.5, 29.0], "elements": "O Si O Si O O O Si O O Si Si O O Si Si O Si O Si O O O O O O Si O O Si Si O Si O O O O O O O O O Si O Si Si Si Si O O O O O O O O Si Si O O O O Si Si O O Si O O O O Si O O Hf O Hf O O O O O O O Hf Hf O Hf O O O O O O O O O O O Hf O Hf O O O Hf Hf O Hf O Hf O O O O Hf O O O O O Hf Hf Hf O Hf O Hf O O O O O Hf Hf O Hf Hf Hf O Hf O Hf O In O O O O O Ga O O O In O In O Ga Ga Ga O In O", "tags": "10011010111001110001011000111001110010000001100101111000100010110011111012112111111111122212211122222221211122212221212122211111222121122221112211111111111111111111", "positions_angstrom": [[6.426, 0.082, 14.66], [8.084, 5.656, 6.704], [2.458, 1.23, 7.9], [8.671, 0.279, 11.546], [3.99, 6.259, 10.1], [4.621, 7.228, 5.609], [2.444, 2.87, 9.963], [8.967, 0.831, 7.288], [2.987, 9.327, 13.173], [3.199, 6.76, 12.778], [2.849, 3.405, 11.419], [7.81, 8.662, 6.906], [7.625, 8.585, 8.539], [8.164, 6.582, 10.778], [2.851, 6.301, 11.289], [6.678, 9.288, 9.669], [8.011, 5.58, 8.333], [2.859, 3.557, 5.871], [8.404, 7.239, 6.377], [5.269, 6.234, 13.877], [5.014, 1.647, 7.347], [8.748, 0.052, 13.154], [2.394, 2.552, 12.725], [6.356, 9.006, 6.274], [0.539, 3.223, 8.069], [4.599, 8.04, 8.073], [5.803, 2.706, 11.28], [9.323, 4.34, 10.322], [8.079, 4.095, 16.118], [5.016, 5.669, 6.023], [3.93, 6.607, 8.499], [6.061, 8.115, 10.565], [1.21, 7.415, 9.282], [2.191, 4.856, 11.513], [9.648, 1.973, 6.34], [4.716, 5.544, 7.601], [9.76, 9.764, 10.923], [10.43, 6.488, 9.057], [6.643, 5.344, 5.939], [5.637, 10.237, 8.862], [2.336, 6.854, 8.257], [2.965, 3.714, 7.483], [6.07, 1.26, 8.494], [7.07, 3.645, 11.548], [3.054, 7.936, 13.924], [10.417, 3.417, 6.55], [4.815, 8.59, 6.543], [6.91, 7.208, 11.614], [9.85, 0.458, 8.583], [7.347, 10.34, 10.719], [5.75, 1.457, 12.352], [1.237, 0.579, 14.551], [1.684, 7.29, 10.817], [3.967, 4.629, 5.276], [7.546, 1.38, 7.847], [0.984, 8.976, 9.148], [5.627, 1.35, 13.968], [3.644, 0.997, 6.758], [3.87, 9.921, 6.328], [9.304, 4.615, 6.319], [4.457, 3.551, 11.453], [1.226, 3.705, 5.568], [9.012, 5.783, 9.623], [8.687, 3.438, 11.531], [8.76, 9.914, 6.501], [3.258, 1.998, 5.512], [0.295, 10.282, 9.777], [9.267, 7.909, 15.195], [5.889, 2.204, 9.761], [9.23, 3.887, 12.951], [8.971, 1.848, 11.247], [2.073, 2.758, 8.435], [9.909, 5.662, 17.613], [3.327, 9.087, 21.902], [8.698, 4.072, 18.129], [8.712, 5.26, 19.81], [1.575, 7.973, 22.187], [1.528, 7.664, 20.06], [10.434, 2.832, 18.07], [3.357, 2.771, 18.373], [8.386, 10.088, 16.39], [4.534, 4.778, 14.082], [5.217, 2.147, 19.984], [0.713, 0.32, 17.715], [0.683, 1.495, 16.059], [3.258, 6.44, 19.615], [4.154, 1.464, 14.549], [10.326, 0.06, 23.29], [8.574, 4.157, 23.716], [5.073, 4.157, 23.724], [4.755, 5.147, 19.51], [8.577, 1.351, 23.665], [1.577, 9.411, 23.714], [5.097, 7.663, 20.08], [8.564, 7.762, 19.936], [10.422, 8.144, 17.978], [10.324, 9.087, 21.901], [8.574, 9.409, 23.716], [5.075, 6.6, 23.667], [3.326, 5.307, 23.292], [10.322, 1.31, 21.706], [3.327, 0.056, 23.293], [1.572, 6.601, 23.659], [8.639, 2.517, 20.009], [1.571, 1.353, 23.663], [10.463, 1.273, 19.568], [10.277, 6.548, 19.438], [1.836, 3.14, 16.235], [6.825, 0.058, 23.292], [3.328, 3.837, 21.901], [8.573, 2.722, 22.19], [8.833, 0.011, 19.38], [6.821, 3.838, 21.903], [3.327, 1.31, 21.71], [5.076, 9.408, 23.72], [0.211, 6.867, 15.89], [6.82, 6.561, 21.71], [3.232, 7.792, 18.087], [6.823, 9.089, 21.9], [1.61, 2.471, 20.068], [10.325, 6.559, 21.706], [8.574, 7.973, 22.19], [6.824, 5.306, 23.294], [1.711, 9.267, 18.62], [7.042, 2.325, 17.908], [8.372, 9.021, 18.088], [6.593, 6.022, 14.817], [8.0, 9.194, 14.324], [1.578, 4.159, 23.716], [3.326, 6.56, 21.709], [5.078, 1.351, 23.669], [6.537, 10.162, 18.501], [8.576, 6.598, 23.66], [5.238, 3.559, 18.342], [6.847, 6.39, 19.57], [10.326, 3.835, 21.901], [5.075, 7.97, 22.191], [1.577, 2.721, 22.189], [10.326, 5.307, 23.289], [1.263, 10.329, 20.143], [7.091, 1.192, 19.63], [3.509, 10.369, 18.752], [5.074, 2.72, 22.193], [6.824, 1.312, 21.709], [4.988, 8.887, 18.337], [4.88, 3.831, 16.454], [7.473, 8.127, 12.821], [6.827, 4.88, 18.258], [1.874, 7.611, 15.033], [9.491, 2.163, 15.344], [3.29, 1.438, 19.74], [1.683, 5.265, 19.008], [6.559, 2.604, 14.589], [0.138, 5.186, 15.014], [1.923, 0.455, 12.631], [5.819, 6.263, 12.334], [7.628, 1.49, 16.008], [4.554, 7.577, 14.551], [1.702, 3.577, 18.206], [9.357, 3.963, 14.713], [6.307, 4.339, 15.381], [1.371, 0.603, 10.653], [3.306, 3.309, 14.762], [6.827, 7.673, 17.984]]}, "structure_after_r2SCAN": {"cell_angstrom": [10.5, 10.5, 29.0], "elements": "O Si O Si O O O Si O O Si Si O O Si Si O Si O Si O O O O O O Si O O Si Si O Si O O O O O O O O O Si O Si Si Si Si O O O O O O O O Si Si O O O O Si Si O O Si O O O O Si O O Hf O Hf O O O O O O O Hf Hf O Hf O O O O O O O O O O O Hf O Hf O O O Hf Hf O Hf O Hf O O O O Hf O O O O O Hf Hf Hf O Hf O Hf O O O O O Hf Hf O Hf Hf Hf O Hf O Hf O In O O O O O Ga O O O In O In O Ga Ga Ga O In O", "tags": "10011010111001110001011000111001110010000001100101111000100010110011111012112111111111122212211122222221211122212221212122211111222121122221112211111111111111111111", "positions_angstrom": [[6.626, 0.036, 14.636], [8.084, 5.656, 6.704], [2.458, 1.23, 7.9], [8.777, 0.344, 11.509], [4.023, 6.274, 10.097], [4.621, 7.228, 5.609], [2.473, 2.995, 9.956], [8.967, 0.831, 7.288], [3.454, 9.564, 13.089], [3.346, 7.006, 12.688], [2.942, 3.455, 11.413], [7.81, 8.662, 6.906], [7.625, 8.585, 8.539], [8.265, 6.604, 10.748], [2.916, 6.368, 11.303], [6.727, 9.337, 9.666], [8.011, 5.58, 8.333], [2.859, 3.557, 5.871], [8.404, 7.239, 6.377], [5.488, 6.324, 13.864], [5.014, 1.647, 7.347], [8.821, 0.157, 13.13], [2.523, 2.534, 12.693], [6.356, 9.006, 6.274], [0.539, 3.223, 8.069], [4.599, 8.04, 8.073], [5.884, 2.687, 11.272], [9.357, 4.321, 10.202], [8.558, 4.09, 15.862], [5.016, 5.669, 6.023], [3.93, 6.607, 8.499], [6.16, 8.204, 10.641], [1.21, 7.412, 9.277], [2.346, 4.91, 11.671], [9.648, 1.973, 6.34], [4.716, 5.544, 7.601], [9.906, 9.834, 10.973], [10.43, 6.488, 9.057], [6.643, 5.344, 5.939], [5.637, 10.237, 8.862], [2.336, 6.854, 8.257], [2.965, 3.714, 7.483], [6.07, 1.26, 8.494], [7.152, 3.623, 11.532], [3.378, 8.158, 13.828], [10.417, 3.417, 6.55], [4.815, 8.59, 6.543], [7.069, 7.266, 11.604], [9.85, 0.458, 8.583], [7.48, 10.407, 10.644], [5.848, 1.413, 12.316], [1.351, 0.328, 14.298], [1.679, 7.258, 10.81], [3.967, 4.629, 5.276], [7.546, 1.38, 7.847], [0.984, 8.976, 9.148], [5.843, 1.31, 13.94], [3.644, 0.997, 6.758], [3.87, 9.921, 6.328], [9.304, 4.615, 6.319], [4.553, 3.548, 11.487], [1.226, 3.705, 5.568], [9.039, 5.782, 9.578], [8.77, 3.478, 11.452], [8.76, 9.914, 6.501], [3.258, 1.998, 5.512], [0.348, 10.316, 9.728], [9.404, 7.997, 15.503], [5.904, 2.212, 9.752], [9.342, 4.07, 12.805], [9.104, 1.9, 11.224], [2.073, 2.758, 8.435], [10.454, 5.598, 17.333], [3.914, 9.001, 21.582], [9.241, 3.998, 17.913], [9.315, 5.18, 19.552], [2.162, 7.887, 21.868], [2.115, 7.597, 19.758], [10.937, 2.734, 17.807], [3.911, 2.686, 18.068], [8.932, 10.332, 16.123], [4.572, 5.02, 14.025], [5.786, 2.056, 19.69], [1.28, 0.244, 17.423], [1.121, 1.417, 15.778], [3.82, 6.366, 19.288], [4.413, 1.492, 14.603], [10.912, -0.026, 22.971], [9.161, 4.072, 23.397], [5.66, 4.071, 23.404], [5.291, 5.068, 19.253], [9.164, 1.266, 23.346], [2.164, 9.326, 23.394], [5.678, 7.616, 19.752], [9.13, 7.698, 19.587], [11.018, 8.074, 17.71], [10.911, 9.002, 21.581], [9.161, 9.324, 23.396], [5.661, 6.514, 23.347], [3.913, 5.221, 22.973], [10.909, 1.224, 21.386], [3.914, -0.029, 22.973], [2.159, 6.516, 23.34], [9.205, 2.425, 19.723], [2.158, 1.267, 23.343], [11.016, 1.158, 19.26], [10.857, 6.479, 19.15], [2.232, 3.1, 16.002], [7.412, -0.028, 22.973], [3.914, 3.752, 21.582], [9.16, 2.636, 21.871], [9.41, -0.07, 18.99], [7.408, 3.753, 21.583], [3.914, 1.225, 21.391], [5.662, 9.323, 23.4], [0.579, 6.979, 15.734], [7.406, 6.475, 21.391], [3.799, 7.709, 17.764], [7.409, 9.003, 21.581], [2.17, 2.398, 19.755], [10.912, 6.474, 21.386], [9.16, 7.887, 21.87], [7.41, 5.221, 22.975], [2.303, 9.203, 18.31], [7.602, 2.309, 17.649], [8.954, 8.942, 17.606], [6.831, 6.086, 14.764], [8.191, 9.246, 14.294], [2.165, 4.074, 23.396], [3.913, 6.475, 21.389], [5.665, 1.266, 23.349], [7.11, 10.074, 18.158], [9.163, 6.513, 23.34], [5.788, 3.505, 18.087], [7.428, 6.388, 19.256], [10.913, 3.75, 21.581], [5.662, 7.885, 21.872], [2.164, 2.636, 21.869], [10.913, 5.222, 22.97], [1.865, 10.254, 19.843], [7.673, 1.084, 19.292], [4.09, 10.287, 18.448], [5.661, 2.635, 21.873], [7.41, 1.227, 21.389], [5.553, 8.816, 17.952], [5.378, 3.863, 16.245], [7.74, 8.134, 12.805], [7.387, 4.839, 18.028], [2.184, 7.894, 14.949], [10.052, 2.294, 15.012], [3.862, 1.356, 19.418], [2.232, 5.184, 18.725], [6.854, 2.597, 14.38], [0.557, 5.401, 14.676], [2.122, 0.434, 12.418], [6.005, 6.306, 12.32], [8.173, 1.666, 15.654], [4.849, 7.726, 14.472], [2.235, 3.477, 17.94], [9.88, 4.079, 14.472], [6.801, 4.368, 15.214], [1.485, 0.662, 10.497], [3.648, 3.367, 14.543], [7.388, 7.615, 17.625]]}, "run_times": ["melt and quench of 2 cells with the learned potential PET-MAD, 64 runs (164 atoms): 2,065 to 4,685 s each on 4 vCPUs (AMD EPYC, Intel Xeon).", "r²SCAN relaxation, 128 runs (164 atoms): 97 to 764 s each on 16 vCPUs (AMD EPYC, Intel Xeon).", "HSE06 single point, 4 runs (164 atoms): 404 to 773 s each on 16 vCPUs (AMD EPYC, Intel Xeon)."]}